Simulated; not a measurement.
{"formula": "Sr2CeN2Cl2", "space_group": "I4/mmm", "property": "effective masses", "method": {"name": "r²SCAN without spin–orbit coupling or phonons, as the bare bands' conductivity masses, averaged over each edge's carriers at 300 K", "program": "The DFT code and BoltzTraP2 26.3.1"}, "notes": ["A carrier's mass is the harmonic mean over directions.", "The distance to the next band is the least at one k-point, among the states within 0.1 eV of the edge.", "Spin–orbit coupling splits a degenerate valence top, and can make the holes' density-of-states mass lighter.", "Values are capped at 50 mₑ. A heavier mass is only rough, and the interpolation's noise can make it far too light.", "Coordinates of k are in the reciprocal axes of the conventional cell.", "The remaining notes are on the crystal's structure and ground state.", "The gap in r²SCAN is typically 20 to 30% too narrow, by our tests."], "caution": "Some of these results are doubtful; see the notes after them.", "structure": {"cell": {"a": 4.501, "c": 15.22}, "sites": [["Sr", "4e", 0, 0, 0.39], ["Ce", "2a", 0, 0, 0], ["N", "4c", 0, 0.5, 0], ["Cl", "4e", 0, 0, 0.1892]], "relaxed_in": "r²SCAN", "starting_structure": "a calculated one from the Alexandria database"}, "values": {"electron_mass_mₑ": 24, "electron_masses_by_direction_mₑ": {"in the ab plane": 16, "along c": "over 50"}, "electron_density_of_states_mass_mₑ": 30, "effective_density_of_conduction_states_at_300_K_per_cm3": 4.2e+21, "conduction_bottom_at": "zone-boundary point k = (0.5, 0.5, 0.5)", "distance_to_the_next_conduction_band_eV": 0.0, "hole_mass_mₑ": 1.2, "hole_masses_by_direction_mₑ": {"in the ab plane": 0.77, "along c": "over 50"}, "hole_density_of_states_mass_mₑ": 12, "effective_density_of_valence_states_at_300_K_per_cm3": 1e+21, "valence_top_at": "zone-boundary point k = (0, 0, 1)", "distance_to_the_next_valence_band_eV": 0.0}, "ground_state": {"method": "r²SCAN", "program": "dft", "energy_above_hull_meV_per_atom": 67, "magnetic_order": "none"}, "notes_on_the_results": {"notes": ["Electrons, whose edge lies at the zone-boundary point k = (0.5, 0.5, 0.5): 16.5 mₑ in the ab plane and 150 along c, with a harmonic mean of 23.5. Their density-of-states mass, with all bands and valleys, is 30.4 mₑ. At the edge's own wavevector, the next band lies 0.10 eV higher. Among the states within 0.1 eV of the edge, that vertical distance falls to zero.", "Holes, whose edge lies at the zone-boundary point k = (0, 0, 1): 0.77 mₑ in the ab plane and over 1400 along c, with a harmonic mean of 1.15. Their density-of-states mass, with all bands and valleys, is 11.7 mₑ. Two bands meet at the edge, to within 5 meV.", "HSE06 puts the conduction bottom at Γ, so the electrons' masses may differ from these.", "HSE06 puts the valence top at Γ, so the holes' masses may differ from these.", "The conduction band may be cerium's 4f, which r²SCAN misplaces."], "on_the_method": {"known_error": "We have no test on bands as narrow as its electrons', whose masses depend strongly on the functional, and whose real carriers often hop as small polarons."}}, "run_times": {"this_property": ["r²SCAN single point with band energies, 2 runs (7 atoms, 75 k-points): 9 s (bands at 2 k-points) and 14 s (bands at 48 k-points) on 4 vCPUs (Intel Xeon).", "r²SCAN single point with band energies, 5 runs (7 atoms, 75 k-points): from 5 s (bands at 239 k-points) to 9 s (bands at 320 k-points) on 16 vCPUs, summing to 33 s.", "BoltzTraP2, band interpolation and Boltzmann transport (7 atoms, 9 bands, 765 irreducible k-points): 33 s on 4 vCPUs (AMD EPYC).", "Together these used 13 vCPU-minutes."]}}